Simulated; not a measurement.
{"formula": "BaTeF6", "space_group": "Fdd2", "property": "phonon spectrum", "method": {"name": "harmonic phonons by finite displacements in r²SCAN", "program": "The DFT code for the forces and phonopy 4.13 for the interpolation, with our own scripts for the force constants and sums", "known_error": "In our tests of r²SCAN on insulators without moments, the highest optical frequency at Γ, without any longitudinal shift, was typically 1.3% from the measured one (91 crystals) and the entropy at 298 K 1.2% (62), with nine in ten within about 6 and 4%, but one soft polar mode was 30% too low."}, "notes": ["The force constants are from frozen waves at 5 distinct wavevectors, on a superlattice that is at least 17 Å across.", "The LO–TO splitting is from Born charges and ε∞ found by perturbation theory with r²SCAN.", "The sums over the modes are given whether or not the crystal survives to each temperature, and leave out anharmonicity and thermal expansion.", "An instability between the calculated wavevectors could be missed, as could a weak one to a uniform strain.", "The Debye temperature is that of a Debye spectrum with the same mean frequency, and can lie far from the usual one, which rests on the sound waves.", "The dispersion's lines are in the reciprocal axes of the conventional cell, and run from Γ up to the wave that doubles the primitive cell. A point with * is interpolated, which is least sure for the lowest branches, and can make a real mode imaginary. At ζ = 0 the longitudinal modes have their shift for that direction. Only the lowest and the highest modes are listed, and … stands for the rest.", "Wavevectors q are in the reciprocal axes of the conventional cell.", "The values leave out spin–orbit coupling.", "The remaining notes are on the crystal's structure and ground state.", "The gap of a halide in r²SCAN is typically 25 to 35% too narrow, by our tests.", "With spin–orbit coupling a gap in r²SCAN is usually too narrow, so it needn't be nearer the real one than the gap without."], "caution": "The crystal's structure or ground state is in some doubt; see the notes after the results.", "structure": {"cell": {"a": 15.105, "b": 15.254, "c": 8.956}, "sites": [["Ba", "16b", 0.0766, 0.116, 0], ["Te", "16b", 0.1061, 0.1433, 0.5613], ["F", "16b", 0.0053, 0.1584, 0.7067], ["F", "16b", 0.0186, 0.3932, 0.7512], ["F", "16b", 0.0848, 0.2657, 0.4949], ["F", "16b", 0.0831, 0.4482, 0.4594], ["F", "16b", 0.0901, 0.4572, 0.9697], ["F", "16b", 0.1096, 0.2992, 0.9553]], "relaxed_in": "r²SCAN", "starting_structure": "a measured one from the Crystallography Open Database"}, "values": {"has_imaginary_modes": false, "highest_frequency_cm-1": 628, "optical_frequencies_at_gamma_cm-1": [35, 41, 41, 41, 43, 55, 57, 60, 66, 68, 69, 73, 76, 77, 78, 80, 82, 84, 86, 88, 98, 101, 101, 106, 109, 115, 116, 121, 121, 126, 126, 133, 137, 145, 145, 149, 150, 160, 163, 171, 174, 176, 186, 191, 191, 209, 213, 216, 223, 225, 229, 237, 244, 244, 244, 248, 250, 257, 262, 269, 280, 281, 286, 292, 316, 347, 350, 350, 357, 358, 360, 364, 365, 433, 438, 439, 443, 450, 457, 467, 468, 478, 480, 480, 487, 502, 508, 511, 520, 593, 599, 613, 628], "frequencies_at_zone_boundary_cm-1": {"q = (1/2, 1/2, 1/2)": [27, 31, 35, 37, 39, 45, 48, 51, 52, 60, 60, 64, 67, 70, 71, 73, 74, 77, 80, 84, 87, 89, 96, 97, 98, 103, 106, 108, 111, 114, 118, 122, 126, 134, 134, 140, 144, 145, 148, 158, 163, 170, 171, 177, 179, 182, 191, 192, 211, 216, 218, 220, 228, 233, 234, 240, 241, 244, 247, 251, 256, 268, 275, 284, 285, 291, 309, 312, 348, 350, 353, 357, 359, 361, 362, 364, 432, 441, 443, 447, 452, 457, 464, 474, 476, 481, 491, 494, 506, 510, 515, 541, 599, 609, 615, 626], "q = (0, 1, 0)": [27, 27, 34, 34, 40, 40, 50, 50, 58, 58, 66, 66, 70, 70, 71, 71, 76, 76, 80, 80, 88, 88, 92, 92, 102, 102, 111, 111, 114, 114, 122, 122, 136, 136, 138, 138, 139, 139, 145, 145, 166, 166, 171, 171, 183, 183, 187, 187, 212, 212, 218, 218, 232, 232, 241, 241, 244, 244, 250, 250, 266, 266, 272, 272, 289, 289, 312, 312, 349, 349, 354, 354, 359, 359, 365, 365, 434, 434, 438, 438, 459, 459, 472, 472, 480, 480, 499, 499, 510, 510, 524, 524, 605, 605, 619, 619], "q = (1, 0, 0)": [32, 32, 36, 36, 44, 44, 49, 49, 61, 61, 64, 64, 69, 69, 73, 73, 78, 78, 81, 81, 87, 87, 96, 96, 98, 98, 111, 111, 114, 114, 120, 120, 128, 128, 130, 130, 144, 144, 152, 152, 165, 165, 174, 174, 182, 182, 187, 187, 218, 218, 221, 221, 231, 231, 236, 236, 247, 247, 249, 249, 257, 257, 275, 275, 283, 283, 308, 308, 350, 350, 353, 353, 359, 359, 365, 365, 436, 436, 455, 455, 457, 457, 469, 469, 475, 475, 491, 491, 515, 515, 532, 532, 596, 596, 625, 625], "q = (0, 0, 1)": [32, 32, 45, 45, 48, 48, 56, 56, 62, 62, 67, 67, 68, 68, 73, 73, 79, 79, 88, 88, 88, 88, 91, 91, 94, 94, 108, 108, 109, 109, 124, 124, 132, 132, 137, 137, 138, 138, 150, 150, 170, 170, 170, 170, 180, 180, 186, 186, 212, 212, 220, 220, 233, 233, 235, 235, 245, 245, 252, 252, 265, 265, 271, 271, 290, 290, 305, 305, 349, 349, 354, 354, 361, 361, 362, 362, 437, 437, 437, 437, 464, 464, 469, 469, 490, 490, 491, 491, 519, 519, 522, 522, 606, 606, 619, 619]}, "dispersion_cm-1": {"(ζ, 0, 0)": {"ζ = 0": [0, 0, 0, 35, 41, 41, 41, 43, 55, 57, 60, 66, 69, 70, 73, 76, 77, 78, "…", 549, 593, 599, 620, 628], "ζ = 1/2*": [18, 22, 34, 35, 39, 45, 46, 49, 53, 60, 62, 65, 69, 70, 71, "…", 544, 594, 598, 621, 628], "ζ = 1": [32, 32, 36, 36, 45, 45, 49, 49, 61, 61, 64, 64, 69, 69, 73, 73, 78, 78, 81, 81, 87, 87, 96, 96, 98, 98, 111, 111, 114, 114, "…", 491, 491, 515, 515, 532, 532, 596, 596, 625, 625]}, "(0, ζ, 0)": {"ζ = 0": [0, 0, 0, 35, 41, 41, 42, 43, 55, 60, 61, 66, 68, 70, 73, 76, 77, "…", 539, 593, 607, 613, 628], "ζ = 1/2*": [16, 21, 33, 36, 41, 42, 43, 51, 52, 59, 59, 62, 67, 70, 73, "…", 535, 597, 611, 611, 626], "ζ = 1": [27, 27, 34, 34, 40, 40, 50, 50, 58, 58, 65, 65, 70, 70, 71, 71, 76, 76, 80, 80, 88, 88, 92, 92, 102, 102, 111, 111, 114, 114, "…", 499, 499, 510, 510, 524, 524, 605, 605, 619, 619]}, "(0, 0, ζ)": {"ζ = 0": [0, 0, 0, 35, 41, 41, 42, 43, 55, 57, 60, 66, 68, 69, 73, 76, 77, "…", 530, 599, 612, 613, 628], "ζ = 1/2*": [26, 26, 33, 37, 39, 40, 48, 52, 53, 58, 59, 66, 68, 71, 71, "…", 541, 602, 610, 612, 627], "ζ = 1": [32, 32, 45, 45, 48, 48, 56, 56, 62, 62, 67, 67, 68, 68, 73, 73, 79, 79, 88, 88, 88, 88, 91, 91, 94, 94, 108, 108, 109, 109, "…", 491, 491, 519, 519, 522, 522, 606, 606, 619, 619]}}, "density_of_states": {"bin_width_cm-1": 40, "percent_of_modes": [4, 15, 13, 10, 8, 8, 8, 5, 5, 3, 2, 7, 6, 1, 1, 3]}, "mean_frequency_cm-1": 239, "mean_frequency_by_element_cm-1": {"Ba": 99, "Te": 189, "F": 271}, "debye_temperature_of_the_mean_frequency_K": 458, "widest_gap_cm-1": 66, "branch_groups": [{"branches": 66, "range_cm-1": [0, 293], "kinetic_energy_percent": {"F": 69, "Ba": 18, "Te": 13}}, {"branches": 2, "range_cm-1": [304, 322], "kinetic_energy_percent": {"F": 82, "Te": 17}}, {"branches": 8, "range_cm-1": [347, 366], "kinetic_energy_percent": {"F": 88, "Te": 12}}, {"branches": 16, "range_cm-1": [432, 549], "kinetic_energy_percent": {"F": 90}}, {"branches": 4, "range_cm-1": [593, 628], "kinetic_energy_percent": {"F": 88, "Te": 12}}], "zero_point_energy_meV_per_atom": 44.4, "vibrational_free_energy_meV_per_atom": {"50 K": 44, "100 K": 40, "200 K": 22, "298 K": -5, "600 K": -127, "1000 K": -347}, "vibrational_entropy_J_per_K_mol_atoms": {"50 K": 4.4, "100 K": 11.1, "200 K": 22.2, "298 K": 30.3, "600 K": 46.4, "1000 K": 58.8}, "isochoric_heat_capacity_J_per_K_mol_atoms": {"50 K": 6.9, "100 K": 12.7, "200 K": 19.0, "298 K": 21.6, "600 K": 24.0, "1000 K": 24.6}, "isochoric_specific_heat_at_298_K_J_per_g_K": 0.457, "mean_on_site_force_constant_N_per_m": {"Ba": 99, "Te": 494, "F": 111}, "rms_displacement_along_one_axis_at_298_K_Å": {"Ba": 0.108, "Te": 0.115, "F": 0.178}, "rms_displacement_along_one_axis_at_0_K_Å": {"Ba": 0.04, "Te": 0.039, "F": 0.075}, "rms_displacement_by_axis_at_298_K_Å": {"Ba": {"a": 0.103, "b": 0.108, "c": 0.112}, "Te": {"a": 0.131, "b": 0.107, "c": 0.106}, "F": {"a": 0.179, "b": 0.19, "c": 0.162}}}, "ground_state": {"method": "r²SCAN", "program": "dft", "energy_above_hull_meV_per_atom": 0, "magnetic_order": "none"}, "notes_on_the_results": {"notes": ["The optical frequencies at Γ are without the shift of the longitudinal modes, which takes none above the highest.", "The zone's boundary is listed only where a wave doubles the cell. The softest mode there has 64% of its kinetic energy on F and 27% on Te. F moves furthest.", "The remaining notes are on the crystal's structure and ground state.", "The ground state's band edges weren't searched for again with spin–orbit coupling, so its gap with that may be too wide."]}, "run_times": {"this_property": ["r²SCAN single point (32 atoms, 32 k-points): 56 s on 4 vCPUs (AMD EPYC).", "r²SCAN single point, 216 runs: from 12 s (32 atoms, 32 k-points) to 45 s (64 atoms, 16 k-points) on 16 vCPUs (AMD EPYC), summing to 1.7 h.", "r²SCAN DFPT permittivity and Born charges with their ground state (32 atoms, 3×3×3 k-mesh, further k-points of its own for the field's response): 36 s on 16 vCPUs (AMD EPYC).", "phonopy, phonon spectrum and thermal properties from given force constants (32 atoms): 9 s on 4 vCPUs (AMD EPYC).", "phonopy, phonon density of states from given force constants (32 atoms): 4 s on 4 vCPUs (AMD EPYC).", "phonopy, phonon dispersion from given force constants (32 atoms): 2 s on 4 vCPUs (AMD EPYC).", "Together these used 27 vCPU-hours."]}}